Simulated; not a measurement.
{"formula": "Na2HgThS4", "space_group": "P2/m", "property": "relaxed structure and formation energy", "method": {"name": "r²SCAN", "program": "our DFT code", "known_error": "On compounds other than oxides and halides in our tests, it missed measured formation enthalpies by 0.06 eV per atom and volumes by 1.6% on average. Its competing phases and elements may have used any of our builds. Put on one zero, their energies agreed within 0.13 meV per atom in nine of ten, but about one magnetic run in fifty ended in another state."}, "notes": ["A learned potential took the relaxation's first steps, and DFT finished it. No distortion of lower symmetry was looked for, except any that an order of spins or orbitals brings, so the crystal may be unstable against one.", "The values with spin–orbit coupling rest on a further run, with no atom moved. All the others leave it out. In our tests on ThN and ThTe, the coupling raised the formation energy by 0.01 eV per atom in our DFT code, but by 0.06 and 0.03 in VASP.", "The hull is built from a list of measured and predicted phases of these elements, in the same method. Most of those were relaxed by a learned potential and then loosely by DFT, which in a few left the potential's cell as it was.", "In our tests the cohesive energies of Th to Cm missed by up to 1 eV per atom.", "A label such as Na1 counts that element's sites, in the structure's order.", "Our list of phases has no other structure of this formula, so none was compared.", "Thorium has no stable isotope, so this crystal is radioactive.", "The gap in r²SCAN is typically 20 to 30% too narrow, by our tests."], "values": {"formation_energy_eV_per_atom": -1.427, "energy_above_hull_meV_per_atom": 73, "cohesive_energy_eV_per_atom": 3.97, "band_gap_eV": 1.51, "gap_is_direct": false, "least_direct_gap_eV": 1.66, "density_g_per_cm3": 5.34, "volume_Å3_per_atom": 23.59, "magnetic_order": "none", "formation_energy_with_spin_orbit_eV_per_atom": -1.425, "band_gap_with_spin_orbit_eV": 1.5, "least_direct_gap_with_spin_orbit_eV": 1.65, "dimensions_of_bonding": 3, "is_polar": false, "nearest_neighbours_Å": {"Hg–S": 2.72, "Th–S": 2.79, "Na–S": 2.8}, "neighbours": {"Na1": "6 S (4 at 2.91 and 2 at 3.03 Å) [NaS₆ octahedron]", "Na2": "6 S (2 at 2.80 and 4 at 2.98 Å) [NaS₆ octahedron, angles 85 to 95°]", "Hg": "6 S (4 at 2.72 and 2 at 3.04 Å)", "Th": "6 S (4 at 2.79 and 2 at 2.81 Å) [ThS₆ octahedron, angles 87 to 93°]", "S1": "2 Hg at 2.72 Å, 1 Th at 2.81 Å and 3 Na (2 at 2.98 and 1 at 3.03 Å)", "S2": "2 Th at 2.79 Å, 3 Na (1 at 2.80 and 2 at 2.91 Å) and 1 Hg at 3.04 Å"}, "shortest_distances_of_other_pairs_Å": {"Na–Hg": 3.99, "Na–Th": 3.99}, "lowest_mixture_of_other_formulas": [{"formula": "Na2ThS3", "space_group": "C2/m", "share_of_atoms": 0.75, "formation_energy_eV_per_atom": -1.919, "structure_is_by_analogy": true}, {"formula": "HgS", "space_group": "P3_221", "share_of_atoms": 0.25, "formation_energy_eV_per_atom": -0.24, "structure_is_from": "the Materials Project"}], "energy_above_that_mixture_meV_per_atom": 73}, "structure": {"cell": {"a": 6.95, "b": 4.053, "c": 7.19, "beta": 111.26}, "sites": [["Na", "1a", 0, 0, 0], ["Na", "1e", 0.5, 0.5, 0], ["Hg", "1f", 0, 0.5, 0.5], ["Th", "1g", 0.5, 0, 0.5], ["S", "2m", 0.2368, 0, 0.7189], ["S", "2n", 0.2721, 0.5, 0.2511]], "relaxed_in": "r²SCAN", "before_relaxation": {"source": "a calculated one from the Alexandria database", "space_group": "P2/m", "cell": {"a": 7.011, "b": 4.069, "c": 7.248, "beta": 111.38}, "sites": [["Na", "1a", 0, 0, 0], ["Na", "1e", 0.5, 0.5, 0], ["Hg", "1f", 0, 0.5, 0.5], ["Th", "1g", 0.5, 0, 0.5], ["S", "2m", 0.2382, 0, 0.717], ["S", "2n", 0.2754, 0.5, 0.2528]]}}, "notes_on_the_results": {"notes": ["Through its 6 S, Na1 shares edges with 6 Na, 4 Hg and 2 Th, and corners with 6 Th. Through its 6 S, Na2 shares edges with 6 Na, 2 Hg and 4 Th, and corners with 6 Hg. Through its 6 S, Hg shares edges with 6 Na, 2 Hg and 4 Th, and corners with 6 Na. Through its 6 S, Th shares edges with 6 Na, 4 Hg and 2 Th, and corners with 6 Na.", "The formation energy is relative to bcc Na, solid Hg, fcc Th and orthorhombic S₈.", "No moments survive from a start with parallel spins.", "The band gap is indirect, from the zone-boundary point k = (0.5, 0, −0.5) to Γ. The least direct gap lies at Γ. Here k is in the reciprocal axes of the conventional cell."]}, "run_times": {"relaxation_and_ground_state": ["The learned potential PET-MAD, first guess at the structure, which DFT may not use (8 atoms): 13 s on 4 vCPUs (AMD EPYC).", "Our DFT code, r²SCAN single point, 3 runs (8 atoms): from 4 s (32 k-points) to 13 s (224 k-points) on 4 vCPUs (Intel Xeon), summing to 28 s.", "Our DFT code, r²SCAN relaxation (8 atoms, 54 k-points, 7 steps): 14 s on 4 vCPUs (Intel Xeon).", "Our DFT code, r²SCAN single point with band energies, 2 runs (8 atoms, 54 k-points): 7 s (bands at 27 k-points) and 13 s (bands at 120 k-points) on 4 vCPUs (Intel Xeon).", "Our DFT code, r²SCAN+SOC single point with band energies (8 atoms, 32 k-points, bands at 10 k-points): 11 s on 4 vCPUs (Intel Xeon).", "Together these used 5.7 vCPU-minutes."]}}